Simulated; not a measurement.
{"formula": "MnSb2O6", "space_group": "P-31m", "property": "effective masses", "method": {"name": "r²SCAN+U without spin–orbit coupling or phonons, as the bare bands' conductivity masses, averaged over each edge's carriers at 300 K", "program": "The DFT code and BoltzTraP2 26.3.1"}, "notes": ["A carrier's mass is the harmonic mean over directions.", "The distance to the next band is the least at one k-point, among the states within 0.1 eV of the edge.", "The moments are held in their order, which a real crystal may have lost at 300 K. Another order, even of nearly the same energy, can halve or double a heavy mass.", "These masses can depend strongly on the U, and with the same U two codes differed by a quarter in one of our tests. Real carriers in such a crystal may hop as small polarons, which are left out.", "The remaining notes are on the crystal's structure and ground state.", "A real form can lie above another if it is made at high pressure or temperature. DFT can also misrank two forms, as r²SCAN puts rutile above anatase, and hcp Co above bcc.", "In our tests on oxides of divalent Mn or Ni, the gap in r²SCAN with a U was mostly too narrow, by up to 1.8 eV.", "r²SCAN+U can choose the wrong magnetic order, or give one to a crystal that really has none."], "caution": "Some of these results are doubtful; see the notes after them.", "structure": {"cell": {"a": 5.219, "c": 4.66}, "sites": [["Mn", "1a", 0, 0, 0], ["Sb", "2d", "1/3", "2/3", 0.5], ["O", "6k", 0.3576, 0, 0.2698]], "relaxed_in": "r²SCAN+U (U = 1.7 eV on Mn)", "starting_structure": "a measured one from the Crystallography Open Database"}, "values": {"electron_mass_mₑ": 0.33, "electron_masses_by_direction_mₑ": {"in the ab plane": 0.3, "along c": 0.4}, "electron_density_of_states_mass_mₑ": 0.33, "effective_density_of_conduction_states_at_300_K_per_cm3": 4.7e+18, "distance_to_the_next_conduction_band_of_its_spin_eV": 1.44, "hole_mass_mₑ": 15, "hole_masses_by_direction_mₑ": {"in the ab plane": 12, "along c": 29}, "hole_density_of_states_mass_mₑ": 19, "effective_density_of_valence_states_at_300_K_per_cm3": 2.1e+21, "distance_to_the_next_valence_band_of_its_spin_eV": 0.0}, "ground_state": {"method": "r²SCAN+U", "program": "dft", "energy_above_hull_meV_per_atom": 27, "magnetic_order": "antiferromagnetic"}, "notes_on_the_results": {"notes": ["Two bands of one spin meet at the valence top.", "The magnetic cell is twice as large as the crystal's primitive cell. That folds the bands, so the next band can be the same one, brought from another wavevector.", "The remaining notes are on the crystal's structure and ground state.", "The crystal lies 27 meV per atom above another structure of this formula, a measured one (COD 1530956) in space group P321.", "In rougher runs, whose k-points may differ, another magnetic order has nearly the lowest one's energy, and a gap in r²SCAN+U that is about 0.3 eV narrower."], "on_the_method": {"known_error": "We have no test on magnets or on bands as narrow as its holes', whose masses depend strongly on the functional and the U, and whose real carriers often hop as small polarons."}}, "run_times": {"this_property": ["r²SCAN+U single point with band energies, 5 runs (18 atoms, 196 k-points, spin-polarised): from 11 s (bands at 40 k-points) to 70 s (bands at 320 k-points) on 16 vCPUs, summing to 2.4 min.", "BoltzTraP2, band interpolation and Boltzmann transport (18 atoms, 6 bands, 169 irreducible k-points): 5 s on 4 vCPUs (AMD EPYC).", "Together these used 39 vCPU-minutes."]}}